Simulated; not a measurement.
{"step": "Rh(acac)3* → Rh(CH3C(O)CHC(CH2)O)(acac)2* + H*", "covered_by": "Si*, 16 in the cell, or 10.2 a nm²", "abbreviations": {"acac": "acetylacetonate, C5H7O2"}, "face": "Rh(111)", "about": "Part of a network of reactions for the thermal atomic layer deposition of Rh on itself. The slab was cut from the crystal at rev-vdW-DF2's lattice (a = 3.811 Å), and is 6.6 Å thick, with its lowest 50% of atoms held. In rev-vdW-DF2's tests of this slab with Cl, CO and an adatom, a finer k-mesh than the energies' moved an energy of adsorption by up to 0.01 eV (0.6%), a wider cell (where the site was the same) by 0.04 eV (2.1%), and more held layers by 0.06 eV (3.0%), where the percentages are of those energies' mean size. The clean slab has no moment in rev-vdW-DF2, but r²SCAN+rVV10 has a magnetic state that is 3 meV an atom lower, which isn't used.", "method": "Plane-wave PAW DFT in our DFT code. rev-vdW-DF2 made the structures and vibrations, from starts that learned potentials proposed, and r²SCAN+rVV10, optB88-vdW and RPBE are single points on those structures. optB88-vdW is close kin to rev-vdW-DF2, so their agreement shows little. RPBE has no dispersion, so it binds large fragments too weakly, to the slab and to each other. A star marks what is adsorbed. Energies are electronic, with no zero-point energy unless they say so. PET-MAD ran with D3 dispersion. The slab is Rh100, with its lowest 50 atoms held, in a cell of 1.57 nm² by 30 Å, with a dipole correction. Its k-mesh is 2×2 shifted for structures and 3×3 for energies, which are extrapolated from a Gaussian smearing of 0.2 eV. Each energy had a search for lower electronic states. rev-vdW-DF2's also tested for a magnet, and the other methods have spin only where it found one. In a bond or a structure the slab's atoms are marked (s) and the layer's (l), and z is from the slab's highest atom under the layer alone. Atoms count as bonded within 1.22 times the sum of their covalent radii plus 0.1 Å, and hollows of different stacking aren't told apart. Wavenumbers are with the slab held still, so by the reduced mass the stretch of a bond to one of its atoms is too low, by up to about half where that atom is much the lighter. The layer is held still too, so the stretch of a heavy atom's bond to one of its light atoms can be several times too low. The layer serves as the surface. Its atoms stay near their places in the lowest arrangement found in which all touch the slab, and none of the slab's moves by over about 1.8 Å. Each energy is taken against that layer alone. Whatever the equation names is added to the whole layer. Whether such a layer would form, or last at a process's temperature, isn't tested here. Each reactant and product is at its lowest found, in a cell of its own with the whole layer. But Rh(acac)3* was sought by landing the free molecule, so a lower form may lie behind a barrier. A path may pass through such a form, and the values still count from the given one.", "the_layer_alone_in_rev-vdW-DF2": {"copies_by_their_bonds": {"Si to 3 Rh": 16}, "contacts_of_bonding_length_between_copies": {"Si–Si": 19}}, "search": "The learned potential PET-MAD began 18 scans and 40 guesses with the bonds half made, and refined the lowest. DFT tried 1 of its lowest paths, and a lower one may exist. Moves between sites are taken to be faster than the step.", "known_errors": ["Against 15 barriers of small molecules on Ru, Rh, Ir and NiAl, derived from measurements (three are those of functionals that match molecular beams, one of them RPBE), the mean absolute error was 0.41 eV (46% of the mean size) in rev-vdW-DF2, 0.50 (55%) in r²SCAN+rVV10, 0.35 (39%) in optB88-vdW and 0.16 (18%) in RPBE. On average rev-vdW-DF2 put the 7 from the gas 0.56 eV (77%) too low, the 5 splittings on the surface 0.29 eV (31%) too low and the 3 recombinations 0.28 eV (22%) too high. In rev-vdW-DF2, 29 differences between them of over 0.2 eV (0.87 on average) were 58% off, and 86% had the right sign. So rev-vdW-DF2 missed our pass mark (0.2 eV and 25%, with differences under 50% off and 85% right in sign). RPBE met it. Trends between faces are barely tested. No measured case had a halogen, a precursor or a large ligand, or was on Mo or a silicide.", "In all 26 whole reactions that were checked against tabulated enthalpies (of metal halides, carbonyls and RuO₄), all four methods put the way from the gaseous precursor to the film too far uphill, by a mean 1.6 to 1.9 eV a molecule (47% to 57% of the mean size). Their spread doesn't show this error, and how it's shared among the steps is unknown.", "That check is of clean faces. Among spectators only two values were checked, water's binding among O on Ru and CO's barrier to burning among O on Rh (with 0.44 of a layer, against the measured 0.5), and the mean absolute error was 0.18 eV (20% of the mean size) in rev-vdW-DF2, 0.33 (37%) in r²SCAN+rVV10, 0.18 (21%) in optB88-vdW and 0.27 (30%) in RPBE. These are too few for a pass.", "A lower arrangement may exist. A fragment that is no step's reactant has seldom had such a start.", "Of 161 random states and tops on covered faces, a search twice as long from another seed found one lower by over 0.1 eV for 29 (18%), by 1.12 eV at most, and only a higher one for 25. It found one for 1 of the 2 that had none.", "In 14 random cases with no spin in the narrower cells, VASP's r²SCAN+rVV10 gave the saddles' heights over their two ends within 0.008 eV of this program's on average (1.0% of their mean size), and 0.04 eV at worst."], "outcome": "The top is a saddle that was converged on DFT's forces, with a negative curvature along its mode. DFT relaxations from its two sides gave the structures before and after it. Those could stop at 0.05 eV/Å, so either may be a shelf and no true minimum.", "top_above_the_reactants_eV": {"clean": {"rev-vdW-DF2": 0.39, "r²SCAN+rVV10": 0.33, "optB88-vdW": 0.5, "RPBE": 0.5}}, "top_above_the_free_molecule_eV": {"clean": {"rev-vdW-DF2": -2.05, "r²SCAN+rVV10": -2.94, "optB88-vdW": -2.02, "RPBE": 2.06}}, "rates": {"about": "By transition-state theory, at kT/h over the highest in free energy of the top and the two sides, with no tunnelling, diffusion or count of equivalent paths. Where two fragments meet, a constant is per site, and is to be multiplied by both coverages. The adsorbate's atoms vibrate harmonically on a rigid slab, with imaginary modes and those under 50 cm⁻¹ raised to that, which understates the entropy of what is loosely bound. They leave out the layer's own vibrations and the entropy of its arrangements. The products apart have no energy here, so no rise to them is counted.", "°C": [200, 300, 400], "from_the_gas": {"about": "Of an ideal gas that is trapped at every collision, and then either leaves or takes this step, on 15 sites a nm².", "collisions_per_site_and_s_at_10_Pa": [4000.0, 3700.0, 3400.0], "log10_chance_per_collision": {"rev-vdW-DF2": [0.0, -0.3, -1.4], "r²SCAN+rVV10": [0.0, 0.0, 0.0], "optB88-vdW": [0.0, -0.1, -0.8], "RPBE": [-31.7, -27.9, -25.1], "range": [31.7, 27.9, 25.1], "range_without_RPBE": [0.0, 0.3, 1.4]}}}, "in_rev-vdW-DF2": {"apart": {"Rh(acac)3*": "Rh to 1 Si; C to 1 Si (×4); O to 1 Si (×2)"}, "along_the_path": {"before": {"eV_against_the_top_on_the_structures_mesh": -0.64, "parting_C30–H31_Å": 1.1, "bonded": "C to 1 Si (×2); O to 1 Si (×2)"}, "top": {"eV_against_the_top_on_the_structures_mesh": 0.0, "parting_C30–H31_Å": 1.57, "bonded": "C to 1 Si (×2); O to 1 Si (×2); H to 1 Rh"}, "after": {"eV_against_the_top_on_the_structures_mesh": -0.36, "parting_C30–H31_Å": 2.48, "bonded": "C to 1 Si (×2); O to 1 Si (×2); H to 1 Rh and 1 Si"}}, "at_the_top": {"bonds_to_the_slab_Å": {"C22–Si(l)": [2.03], "C24–Si(l)": [1.98], "O29–Si(l)": [1.75], "H31–Rh(s)": [1.76], "O35–Si(l)": [1.75]}, "own_bonds_Å": {"C2–C6": 1.5, "Rh1–O7": 1.98, "C6–O7": 1.29, "C6–C8": 1.4, "C8–C10": 1.41, "C10–C11": 1.5, "Rh1–O15": 2.0, "C10–O15": 1.28, "C16–C20": 1.49, "Rh1–O21": 2.04, "C20–O21": 1.26, "C20–C22": 1.47, "C22–C24": 1.53, "C24–C25": 1.52, "Rh1–O29": 2.15, "C24–O29": 1.49, "C30–C34": 1.39, "Rh1–O35": 2.11, "C34–O35": 1.41, "C34–C36": 1.41, "C36–C38": 1.39, "C38–C39": 1.51, "Rh1–O43": 1.99, "C38–O43": 1.31}, "bader_charge_e": -2.1, "bader_charges_e": {"Rh1": 1.35, "C2": 0.03, "C6": 0.71, "O7": -1.02, "C8": -0.04, "C10": 0.74, "C11": 0.01, "O15": -1.04, "C16": -0.01, "C20": 0.81, "O21": -1.06, "C22": -0.52, "C24": -0.16, "C25": 0.02, "O29": -1.24, "C30": -0.09, "C34": 0.4, "O35": -1.3, "C36": -0.02, "C38": 0.67, "C39": 0.03, "O43": -1.01}, "work_function_eV": {"the_layer_alone": 5.13, "with_it": 3.66}, "wavenumbers_cm-1": "855i 32 39 45 54 71 91 93 99 101 112 118 134 151 164 167 170 179 184 199 206 210 232 237 245 261 266 274 286 293 302 321 327 345 361 376 423 429 447 466 475 504 514 529 539 561 597 629 635 640 646 663 684 694 714 727 737 762 788 838 850 876 922 923 935 938 976 977 989 993 996 1006 1009 1013 1015 1019 1052 1072 1091 1122 1163 1182 1184 1251 1261 1305 1319 1334 1339 1347 1349 1357 1380 1385 1396 1401 1405 1405 1415 1421 1423 1424 1437 1441 1485 1508 1523 1529 1553 2855 2887 2923 2933 2946 2949 2968 2984 2993 2999 3001 3015 3021 3041 3047 3055 3055 3087 3095 3109"}}, "notes": ["Rh(acac)3* is taken as it lands from the gas, with no full bond from its Rh to the slab. A form with one may be much lower, and may be the one in which it lands on another face.", "In RPBE the reactant lies above the free molecule at this structure, so barriers and rates from that state mean little there."], "notes_on_the_results": {"doubts": ["The top moves an atom of the slab or the layer by 1.47 Å, so it doesn't simply lie on the face as that was cut."]}, "run_times": ["a search for a fragment's layers with the learned potential PET-MAD (133 atoms): 6,800 s on 16 vCPUs (Intel Xeon).", "anneals by molecular dynamics, and relaxations with a learned potential, and not DFT (116 atoms): 136 s on one shared H100.", "relaxations with a learned potential, and not DFT (116 atoms): 2 s on one shared H100.", "rev-vdW-DF2 relaxation of a slab in our DFT code, 5 runs (116 atoms): 105 to 184 s each on 16 vCPUs (AMD EPYC, Intel Xeon).", "rev-vdW-DF2 single point on a slab in our DFT code, with a search for lower electronic states, 3 runs (116 atoms): 70 to 1,381 s each on 16 vCPUs (AMD EPYC, Intel Xeon).", "a search for a fragment's poses with the learned potential PET-MAD (159 atoms): 3,028 s on 16 vCPUs (AMD EPYC).", "a search for a step's saddles with the learned potential PET-MAD (159 atoms): 3,447 s on 16 vCPUs (AMD EPYC).", "rev-vdW-DF2 search for a saddle and its ends in our DFT code, with the learned potential PET-MAD choosing the steps (159 atoms): 2,014 s on 16 vCPUs (Intel Xeon).", "r²SCAN+rVV10 single point on a slab in our DFT code, with a search for lower electronic states, 2 runs (116 to 159 atoms): 484 to 536 s each on 16 vCPUs (AMD EPYC).", "optB88-vdW single point on a slab in our DFT code, with a search for lower electronic states, 2 runs (116 to 159 atoms): 119 to 531 s each on 16 vCPUs (AMD EPYC, Intel Xeon).", "RPBE single point on a slab in our DFT code, with a search for lower electronic states, 2 runs (116 to 159 atoms): 180 to 554 s each on 16 vCPUs (Intel Xeon).", "a run of our DFT code that needed more memory (159 atoms): 272 s on 16 vCPUs (AMD EPYC).", "rev-vdW-DF2 single point on a slab in our DFT code, with a search for lower electronic states (159 atoms): 1,840 s on 32 vCPUs (Intel Xeon).", "rev-vdW-DF2 force constants of an adsorbate by finite differences in our DFT code, 8 runs (159 atoms): 1,553 to 5,228 s each on 16 vCPUs (AMD EPYC, Intel Xeon)."]}